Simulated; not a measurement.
{"material": "amorphous SiO₂/largely crystalline HfO₂ with an oxide layer of 75% Po and 25% Lu", "family": "dipole layers between amorphous silica and largely crystalline hafnia", "design": {"dopant": "Lu", "codopant": "Po", "share": 75}, "added_cations_1e14_per_cm2": {"Lu": 1.81, "Po": 5.44}, "method": "Learned potentials made this structure. NEP89 quenched the two films, and PET-MAD relaxed them, and then, with every mass set to 25 u, melted the middle of the stack at 5000 K, held it at 3200 K for 4.5 ps, cooled it to 1400 K in 9 ps and then to 100 K, and relaxed it. r²SCAN at 500 eV (PAW, Γ point, dipole correction) then relaxed it for up to 12 steps, towards 0.12 eV/Å. Atoms tagged 0 stayed where the potentials put them, and those tagged 2 moved as one body. The undoped stacks' and crystalline oxides' values were calculated beforehand in the DFT code, with the same PAW files. A threshold shift is the vacuum step of a blank, which is the same stack with a layer of HfO₂, less this stack's.", "check_against_measurements": "This method missed its check: for six elements, differences between mean shifts were 0.32 V off, where 0.25 was allowed and predicting no change gives 0.44. That supports a large change's direction, and not its size. The other quantities are unchecked. No measured shift was compared for Lu. No measured shift was compared for Po.", "limits": "There is no silicon channel, gate metal or fixed charge, and the layer was put at the interface by hand. The potentials have no explicit long-range electrostatics. PET-MAD's energies favour large dipoles more than r²SCAN's do, so it probably exaggerates differences between layers. The slab's free faces can set its gap. The melt's height is fixed by an assumed volume for each oxide, which the added thickness mostly repeats.", "note": "This is one small glass. Its step scatters from glass to glass by 0.6 to 1.2 V, depending on the layer, so only the mean of many is a prediction. A state's shares are as the DFT code divides it among the atoms, and another division would give other shares.", "zero_of_the_shifts": "The blank only adds HfO₂ to HfO₂, which should shift nothing, yet its vacuum step lies 0.26 ± 0.05 V from that of the stack with no layer, for an unknown cause. So the zero of these shifts is unsure by about that much, and those from the blank were mostly more negative than the measured ones.", "threshold_shift_of_all_cells_V": {"mean": -0.796, "standard_error": 0.071, "cells": 125, "mean_from_the_stack_with_no_layer": -0.527}, "r2SCAN": {"vacuum_step_hafnia_less_silica_eV": -1.508, "slab_gap_eV": 3.207, "highest_filled_state_shares": {"Si": 0.03, "O": 0.9, "Hf": 0.0, "Po": 0.0, "Lu": 0.07}, "lowest_empty_state_shares": {"Si": 0.03, "O": 0.5, "Hf": 0.0, "Po": 0.47, "Lu": 0.0}, "threshold_shift_V": -0.118, "largest_force_left_eV_per_angstrom": 0.073, "dopants": {"Lu": {"effective_coordination_number": 5.05, "oxygen_bond_angstrom": 2.175, "share_of_its_oxygens_on_Si": 0.5, "share_of_its_oxygens_on_Hf": 0.42}, "Po": {"effective_coordination_number": 3.85, "oxygen_bond_angstrom": 2.104, "share_of_its_oxygens_on_Si": 0.55, "share_of_its_oxygens_on_Hf": 0.3}}, "Si_O_Si_bridges": 40, "oxygens_on_one_Si": 17, "O_O_bonds": 0}, "structure_from_the_learned_potentials": {"cell_angstrom": [10.5, 10.5, 30.0], "elements": "Si Si O O Si O O Si O Si Si Si O O O O Si Si O O O O Si O O O O O Si O Si O O O O O Si O Si O Si O O O O O O O O O Si O Si Si Si Si O Si O O O O O Si Si O O O O O O Si O O O O O O Hf O O O O O Hf O O Hf O Hf O O Hf O O O Hf Hf O Hf Hf O O Hf O O O O Hf Hf O Hf Hf Hf O O O O Hf O O O O O O O Hf O Hf Hf O O Hf O O O O Hf Hf Hf O Hf O O Po O O O Po Lu O Lu Po Po O O Po O O O O O O O O Po O", "tags": "10011110111001011101001010100101101010011100011111101000111000010011101011221221211222222111112112122221121222212121111222111111212221212121112211111111111111111111111", "positions_angstrom": [[4.804, 4.96, 14.316], [10.06, 7.42, 6.57], [2.42, 7.739, 7.708], [3.416, 8.046, 10.055], [0.659, 9.401, 17.112], [0.745, 3.509, 9.748], [1.296, 0.402, 17.101], [6.4, 3.985, 7.116], [5.463, 9.451, 10.35], [0.717, 2.499, 13.852], [8.795, 0.669, 13.504], [7.18, 6.887, 6.264], [9.618, 8.591, 7.622], [4.638, 0.932, 13.401], [2.889, 2.609, 8.633], [10.022, 1.343, 14.319], [10.356, 3.73, 11.06], [7.805, 4.493, 9.87], [6.654, 5.325, 6.174], [9.504, 7.882, 11.443], [2.307, 5.9, 5.913], [6.117, 7.909, 5.533], [5.162, 5.249, 11.161], [0.992, 3.598, 7.107], [4.09, 4.457, 10.254], [8.722, 7.001, 5.704], [8.119, 6.039, 12.741], [6.251, 1.048, 8.68], [8.091, 9.01, 7.987], [6.494, 4.355, 10.844], [3.432, 8.661, 8.559], [2.359, 0.674, 10.896], [9.89, 9.268, 16.127], [0.709, 1.144, 8.554], [8.054, 10.093, 14.504], [4.889, 4.062, 7.686], [9.131, 6.344, 11.509], [2.571, 5.163, 8.387], [4.986, 8.916, 6.158], [0.94, 9.088, 12.715], [1.588, 0.158, 9.587], [1.613, 8.065, 17.157], [0.806, 8.001, 5.666], [0.138, 6.085, 7.331], [6.625, 2.439, 6.535], [10.217, 3.666, 14.865], [6.795, 0.946, 11.216], [8.399, 5.975, 10.092], [9.243, 10.439, 12.144], [8.827, 3.42, 10.532], [4.688, 8.216, 11.062], [2.778, 10.134, 8.551], [10.312, 9.273, 11.613], [1.266, 2.675, 8.442], [3.678, 4.028, 8.753], [6.469, 0.862, 7.056], [5.483, 6.796, 10.896], [8.362, 9.783, 16.08], [4.694, 5.055, 12.688], [7.447, 4.266, 8.316], [7.717, 10.283, 7.0], [4.834, 8.659, 7.764], [3.55, 8.438, 5.472], [6.583, 0.016, 9.925], [1.484, 5.181, 7.161], [7.299, 7.582, 7.75], [0.25, 2.776, 12.294], [7.857, 9.602, 9.475], [7.24, 8.699, 16.524], [5.354, 0.035, 6.131], [4.251, 8.595, 12.541], [2.321, 7.546, 6.094], [10.448, 4.313, 20.628], [2.528, 9.63, 19.146], [3.766, 4.379, 24.477], [6.212, 7.873, 24.525], [7.908, 0.879, 20.836], [6.531, 6.122, 22.713], [7.648, 0.874, 22.993], [0.124, 2.742, 18.608], [3.811, 6.118, 22.517], [10.434, 0.854, 20.407], [2.735, 7.821, 20.916], [9.065, 9.621, 22.516], [7.649, 4.373, 22.999], [9.019, 7.874, 24.474], [3.765, 0.874, 24.468], [2.4, 7.871, 22.995], [6.207, 0.869, 24.518], [1.343, 4.439, 19.129], [7.898, 4.357, 20.681], [6.105, 5.829, 14.852], [9.179, 9.524, 20.404], [9.346, 6.148, 15.372], [9.013, 0.876, 24.469], [5.54, 2.599, 18.799], [1.354, 7.818, 19.353], [10.313, 6.121, 24.102], [0.121, 6.148, 18.952], [2.4, 4.373, 22.999], [5.065, 9.619, 24.096], [6.53, 2.624, 22.711], [1.285, 9.622, 22.715], [6.635, 4.424, 18.926], [10.433, 7.909, 20.755], [6.21, 4.368, 24.528], [8.088, 0.642, 16.997], [9.059, 2.627, 22.517], [5.062, 6.12, 24.104], [2.397, 0.873, 22.997], [3.81, 2.629, 22.518], [9.126, 6.187, 20.369], [7.652, 7.871, 22.998], [4.096, 2.646, 20.364], [1.281, 6.121, 22.708], [2.71, 0.957, 20.855], [5.22, 0.891, 20.682], [5.17, 5.82, 18.346], [9.356, 2.624, 20.436], [9.017, 4.379, 24.474], [3.813, 9.619, 22.512], [1.28, 2.622, 22.707], [7.659, 6.31, 18.877], [5.192, 7.811, 20.164], [2.678, 4.384, 20.807], [8.085, 2.504, 18.813], [1.507, 0.944, 19.113], [3.33, 9.878, 14.984], [10.312, 9.621, 24.104], [4.118, 6.092, 20.408], [0.962, 7.869, 24.524], [0.956, 0.873, 24.526], [5.062, 2.622, 24.103], [2.65, 2.644, 18.897], [0.96, 4.369, 24.525], [5.315, 9.848, 18.722], [3.769, 7.872, 24.467], [4.082, 9.63, 20.383], [10.311, 2.622, 24.101], [6.383, 7.996, 18.434], [2.66, 6.172, 18.988], [6.608, 0.826, 19.188], [6.536, 9.62, 22.705], [9.059, 6.124, 22.516], [5.315, 9.129, 15.179], [1.947, 1.318, 13.916], [7.66, 4.017, 16.844], [10.398, 5.286, 11.602], [5.931, 2.269, 12.534], [3.464, 6.468, 17.033], [7.972, 7.856, 20.958], [2.687, 10.119, 12.671], [8.013, 4.97, 14.535], [9.087, 2.52, 16.946], [7.739, 9.478, 19.014], [7.7, 1.942, 13.474], [1.034, 5.285, 15.067], [5.073, 3.34, 14.542], [4.843, 8.044, 16.874], [3.564, 5.64, 15.089], [0.014, 9.362, 18.67], [0.422, 9.637, 10.139], [5.255, 4.42, 20.534], [5.457, 0.486, 15.998], [1.644, 4.841, 16.966], [3.659, 1.48, 15.262], [1.947, 3.673, 14.146]]}, "structure_after_r2SCAN": {"cell_angstrom": [10.5, 10.5, 30.0], "elements": "Si Si O O Si O O Si O Si Si Si O O O O Si Si O O O O Si O O O O O Si O Si O O O O O Si O Si O Si O O O O O O O O O Si O Si Si Si Si O Si O O O O O Si Si O O O O O O Si O O O O O O Hf O O O O O Hf O O Hf O Hf O O Hf O O O Hf Hf O Hf Hf O O Hf O O O O Hf Hf O Hf Hf Hf O O O O Hf O O O O O O O Hf O Hf Hf O O Hf O O O O Hf Hf Hf O Hf O O Po O O O Po Lu O Lu Po Po O O Po O O O O O O O O Po O", "tags": "10011110111001011101001010100101101010011100011111101000111000010011101011221221211222222111112112122221121222212121111222111111212221212121112211111111111111111111111", "positions_angstrom": [[5.079, 4.921, 14.258], [10.06, 7.42, 6.57], [2.42, 7.739, 7.708], [3.446, 8.047, 10.055], [1.085, 9.381, 16.913], [0.773, 3.536, 9.736], [1.774, 0.369, 16.878], [6.4, 3.985, 7.116], [5.486, 9.465, 10.336], [0.947, 2.493, 13.787], [9.012, 0.673, 13.431], [7.18, 6.887, 6.264], [9.618, 8.591, 7.622], [4.806, 0.957, 13.308], [2.889, 2.609, 8.633], [10.229, 1.328, 14.27], [10.412, 3.717, 11.066], [7.885, 4.479, 9.84], [6.654, 5.325, 6.174], [9.566, 7.87, 11.463], [2.307, 5.9, 5.913], [6.117, 7.909, 5.533], [5.251, 5.238, 11.09], [0.992, 3.598, 7.107], [4.124, 4.448, 10.251], [8.722, 7.001, 5.704], [8.133, 6.018, 12.682], [6.251, 1.048, 8.68], [8.091, 9.01, 7.987], [6.56, 4.328, 10.774], [3.432, 8.661, 8.559], [2.317, 0.675, 10.894], [10.26, 9.274, 15.989], [0.709, 1.144, 8.554], [8.323, 10.041, 14.396], [4.889, 4.062, 7.686], [9.19, 6.334, 11.494], [2.571, 5.163, 8.387], [4.986, 8.916, 6.158], [1.074, 9.044, 12.655], [1.59, 0.145, 9.566], [2.005, 8.02, 16.956], [0.806, 8.001, 5.666], [0.138, 6.085, 7.331], [6.625, 2.439, 6.535], [10.583, 3.588, 14.924], [6.871, 0.937, 11.199], [8.506, 5.95, 10.055], [9.421, 10.472, 12.047], [8.878, 3.404, 10.548], [4.753, 8.192, 11.016], [2.778, 10.134, 8.551], [10.427, 9.237, 11.567], [1.266, 2.675, 8.442], [3.678, 4.028, 8.753], [6.469, 0.862, 7.056], [5.548, 6.782, 10.797], [8.712, 9.74, 15.959], [4.939, 5.005, 12.643], [7.447, 4.266, 8.316], [7.717, 10.283, 7.0], [4.834, 8.659, 7.764], [3.55, 8.438, 5.472], [6.615, 0.018, 9.911], [1.484, 5.181, 7.161], [7.299, 7.582, 7.75], [0.339, 2.747, 12.271], [7.882, 9.598, 9.477], [7.603, 8.629, 16.361], [5.354, 0.035, 6.131], [4.372, 8.535, 12.52], [2.321, 7.546, 6.094], [10.927, 4.259, 20.436], [2.999, 9.596, 18.942], [4.263, 4.35, 24.288], [6.708, 7.844, 24.336], [8.382, 0.843, 20.639], [7.028, 6.092, 22.524], [8.145, 0.844, 22.803], [0.538, 2.704, 18.388], [4.307, 6.089, 22.327], [10.904, 0.837, 20.23], [3.202, 7.798, 20.718], [9.562, 9.592, 22.327], [8.146, 4.343, 22.81], [9.516, 7.845, 24.284], [4.262, 0.845, 24.279], [2.897, 7.841, 22.805], [6.703, 0.84, 24.328], [1.788, 4.397, 18.944], [8.375, 4.334, 20.501], [6.372, 5.774, 14.847], [9.635, 9.506, 20.22], [9.677, 6.156, 15.143], [9.51, 0.846, 24.28], [5.969, 2.572, 18.601], [1.805, 7.797, 19.175], [10.81, 6.092, 23.912], [0.561, 6.121, 18.771], [2.897, 4.344, 22.81], [5.562, 9.59, 23.907], [7.027, 2.594, 22.521], [1.782, 9.593, 22.525], [7.086, 4.395, 18.768], [10.9, 7.902, 20.562], [6.707, 4.339, 24.339], [8.437, 0.609, 16.848], [9.556, 2.598, 22.327], [5.559, 6.091, 23.915], [2.893, 0.844, 22.808], [4.306, 2.6, 22.329], [9.584, 6.165, 20.186], [8.148, 7.842, 22.809], [4.553, 2.616, 20.169], [1.778, 6.092, 22.518], [3.18, 0.921, 20.65], [5.689, 0.869, 20.492], [5.607, 5.8, 18.172], [9.805, 2.594, 20.25], [9.514, 4.35, 24.285], [4.31, 9.59, 22.323], [1.776, 2.593, 22.518], [8.104, 6.269, 18.708], [5.65, 7.781, 19.992], [3.159, 4.344, 20.605], [8.496, 2.493, 18.658], [1.954, 0.893, 18.937], [3.626, 9.809, 14.893], [10.809, 9.592, 23.914], [4.575, 6.059, 20.228], [1.458, 7.84, 24.335], [1.453, 0.844, 24.337], [5.559, 2.593, 23.914], [3.089, 2.598, 18.696], [1.457, 4.34, 24.335], [5.774, 9.816, 18.536], [4.266, 7.843, 24.278], [4.546, 9.606, 20.194], [10.808, 2.593, 23.912], [6.823, 7.956, 18.275], [3.085, 6.141, 18.826], [7.063, 0.798, 18.998], [7.033, 9.591, 22.516], [9.556, 6.094, 22.327], [5.642, 9.11, 15.042], [2.145, 1.302, 13.926], [8.114, 4.022, 16.697], [10.441, 5.258, 11.651], [6.136, 2.283, 12.513], [3.875, 6.438, 16.887], [8.442, 7.827, 20.762], [2.819, 10.103, 12.635], [8.28, 4.967, 14.484], [9.49, 2.476, 16.784], [8.202, 9.429, 18.831], [7.897, 1.919, 13.432], [1.381, 5.266, 14.942], [5.328, 3.324, 14.527], [5.19, 8.051, 16.714], [3.815, 5.662, 14.925], [0.492, 9.396, 18.487], [0.485, 9.547, 10.068], [5.728, 4.39, 20.357], [5.752, 0.458, 15.843], [2.065, 4.791, 16.794], [3.9, 1.36, 15.214], [2.185, 3.71, 13.882]]}, "run_times": ["melt and quench of 2 cells with the learned potential PET-MAD, 64 runs (167 atoms): 2,198 to 5,566 s each on 4 vCPUs (AMD EPYC, Intel Xeon).", "r²SCAN relaxation, 126 runs (167 atoms): 464 to 2,508 s each on 16 vCPUs (AMD EPYC, Intel Xeon).", "HSE06 single point, 4 runs (167 atoms): 649 to 1,400 s each on 16 vCPUs (AMD EPYC, Intel Xeon)."]}